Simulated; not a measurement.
{"formula": "Ba3GaO", "space_group": "Pnma", "property": "relaxed structure and formation energy", "method": {"name": "r²SCAN+rVV10", "program": "dft", "known_error": "On compounds with a large volume per atom in our tests, it missed measured formation enthalpies by 0.06 eV per atom and volumes by 1.7% on average. Its competing phases and elements may have used one too. Put on one zero, their energies agreed within 0.13 meV per atom in nine of ten, but about one magnetic run in fifty ended in another state."}, "notes": ["A learned potential took the relaxation's first steps, and DFT finished it. No distortion of lower symmetry was looked for, except any that an order of spins or orbitals brings, so the crystal may be unstable against one.", "The hull is built from a list of measured and predicted phases of these elements, in the same method. Most of those were relaxed by a learned potential and then loosely by DFT, which in a few left the potential's cell as it was.", "The states at the Fermi level are averaged over about 0.1 eV.", "A label such as Ba1 counts that element's sites, in the structure's order.", "The formation energy is relative to bcc Ba, α-Ga and O₂ molecules."], "values": {"formation_energy_eV_per_atom": -1.354, "energy_above_hull_meV_per_atom": 0, "cohesive_energy_eV_per_atom": 3.87, "band_gap_eV": 0.0, "states_at_fermi_level_per_eV_per_atom": 0.85, "unenhanced_sommerfeld_coefficient_mJ_per_K2_per_mol_of_atoms": 2.0, "density_g_per_cm3": 5.32, "volume_Å3_per_atom": 31.05, "magnetic_order": "none", "dimensions_of_bonding": 3, "is_polar": false, "nearest_neighbours_Å": {"Ba–O": 2.72, "Ba–Ga": 3.32}, "neighbours": {"Ba1": "2 O at 2.73 Å (157° apart), 3 Ga (1 at 3.32, 1 at 3.72 and 1 at 4.02 Å) and 8 Ba (2 at 3.85 and 6 at 3.86 Å)", "Ba2": "2 O at 2.72 and 2.73 Å (162° apart), 4 Ga at 3.45 to 4.26 Å and 8 Ba at 3.83 to 3.88 Å", "Ga": "12 Ba at 3.32 to 4.28 Å", "O": "6 Ba (2 at 2.72 and 4 at 2.73 Å) [OBa₆ octahedron]"}, "lowest_mixture_of_other_formulas": [{"formula": "Ba3Ga2", "space_group": "C2/c", "share_of_atoms": 0.5, "formation_energy_eV_per_atom": -0.416, "structure_is_by_analogy": true}, {"formula": "BaO", "space_group": "Fm-3m", "share_of_atoms": 0.4, "formation_energy_eV_per_atom": -2.831, "structure_is_from": "the Materials Project"}, {"formula": "Ba", "share_of_atoms": 0.1}], "energy_above_that_mixture_meV_per_atom": -14}, "structure": {"cell": {"a": 7.641, "b": 10.701, "c": 7.594}, "sites": [["Ba", "4c", 0.005, 0.25, 0.072], ["Ba", "8d", 0.2369, 0.0361, 0.7352], ["Ga", "4c", 0.4851, 0.25, 0.9916], ["O", "4a", 0, 0, 0]], "relaxed_in": "r²SCAN+rVV10", "before_relaxation": {"source": "a guess, made by putting other elements into another crystal's structure, and relaxing or resizing it with learned potentials", "space_group": "Pnma", "cell": {"a": 7.672, "b": 10.819, "c": 7.614}, "sites": [["Ba", "4c", 0.0074, 0.25, 0.0614], ["Ba", "8d", 0.2237, 0.0316, 0.7235], ["Ga", "4c", 0.479, 0.25, 0.9943], ["O", "4a", 0, 0, 0]]}}, "notes_on_the_results": {"notes": ["Another structure of this formula, one from Alexandria in space group Pm-3m, lies 21 meV per atom above the crystal.", "No lower state came from starting with parallel or opposed spins. The first, coarse run had moments, which died in the relaxation."]}, "run_times": {"relaxation_and_ground_state": ["The learned potential PET-MAD, first guess at the structure, which DFT may not use (20 atoms): 12 s on 4 vCPUs (Intel Xeon).", "r²SCAN+rVV10 single point, 11 runs: from 8 s (20 atoms, 64 k-points, light settings) to 54 s (40 atoms, 32 k-points, spin-polarised, light settings) on 16 vCPUs (AMD EPYC), summing to 5.2 min.", "r²SCAN+rVV10 relaxation, 2 runs (20 atoms, 72 k-points, spin-polarised, 5 steps): 56 to 98 s each on 16 vCPUs (AMD EPYC).", "r²SCAN+rVV10 single point with band energies (20 atoms, 72 k-points, bands at 102 k-points): 31 s on 16 vCPUs (AMD EPYC).", "Together these used 2.2 vCPU-hours."]}}